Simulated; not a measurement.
{"series": "Core levels of the products of the adsorption of the compounds MF3 on Si(111), with one CH₃ on each top Si atom", "what_changes": "the central atom M", "about": "These values are gathered from the members' own records, and the series may have further members that aren't given here. A pair of members is compared in the methods that have both. The methods disagree on it if two put it in opposite orders, each by more than any stated margin, and it's otherwise too close to tell if one is within that margin. Signs are counted likewise. A percentage is null where the mean size is within the margin. Agreement between methods doesn't show that they're right.", "quantities": [{"quantity": "shift of the named atom's line from the free molecule's, in eV", "methods_and_checks": ["Plane-wave PAW DFT in VASP 6.6.1, as the difference of total energies with and without a core hole, corrected on a surface for the hole's periodic images. Each functional takes the same structure, which r²SCAN+rVV10 in our DFT code relaxed, mostly from a learned potential's proposal. Each element's binding energies are tied to one measured line, so the functionals' agreement on their size shows little, and it's their changes between members that test them. The runs have a frozen core, and on our test molecules r²SCAN's 2p shifts of Al, Si, P and S were on average 6 to 7% larger than all-electron PySCF's, by up to 0.6 eV, and some metals' were off by as large a share or more. A small shift whose initial- and final-state parts nearly cancel can be off by a larger one. A member with unlike atoms of an element gives the sort that its note names. Unless the quantity names an element, that atom can be of another element from one member to the next, as the one that binds comes first. Outside metals each face has its own zero, its vacuum level, so a change of binding energy between faces includes that of their potentials, and spectra wouldn't show it as it stands. Members can differ in their site and coverage, and their own records have the known errors."], "members": [{"member": "BF3", "note": "1s of B in BF2, bonded to 2 F, and to C of the surface; counted from free BF3's B bonded to 3 F; its own record has a doubt; its sort is unchecked against measurements. Its energy was slow to settle, probably as electrons drifted into a level that the hole pulls down, so every functional's value may include some or all of that transfer. Its values, but for PBEsol's, are from a second start, which stops sooner, with less transfer of electrons, and where a transfer is real the first may be the better.", "HSE06": -4.71, "PBEsol": -4.42}, {"member": "ClF3", "note": "1s of F, bonded to Si of the surface; counted from free ClF3's F bonded to Cl (the mean of 3 such atoms, at 693.16 eV in r²SCAN, which lie from 692.35 to 694.77)", "r²SCAN": -3.59, "HSE06": -3.64, "PBEsol": -3.68}]}, {"quantity": "F 1s binding energy from the clean face's vacuum level, in eV", "methods_and_checks": ["Plane-wave PAW DFT in VASP 6.6.1, as the difference of total energies with and without a core hole, corrected on a surface for the hole's periodic images. Each functional takes the same structure, which r²SCAN+rVV10 in our DFT code relaxed, mostly from a learned potential's proposal. Each element's binding energies are tied to one measured line, so the functionals' agreement on their size shows little, and it's their changes between members that test them. The runs have a frozen core, and on our test molecules r²SCAN's 2p shifts of Al, Si, P and S were on average 6 to 7% larger than all-electron PySCF's, by up to 0.6 eV, and some metals' were off by as large a share or more. A small shift whose initial- and final-state parts nearly cancel can be off by a larger one. A member with unlike atoms of an element gives the sort that its note names. Unless the quantity names an element, that atom can be of another element from one member to the next, as the one that binds comes first. Outside metals each face has its own zero, its vacuum level, so a change of binding energy between faces includes that of their potentials, and spectra wouldn't show it as it stands. Members can differ in their site and coverage, and their own records have the known errors."], "members": [{"member": "BF3", "note": "1s of F, bonded to Si of the surface; its sort is unchecked against measurements", "r²SCAN": 689.65, "HSE06": 689.54, "PBEsol": 689.54}, {"member": "ClF3", "note": "1s of F, bonded to Si of the surface", "r²SCAN": 689.58, "HSE06": 689.47, "PBEsol": 689.49}], "agreement": {"margin": 0.1, "all methods": {"on_each_member's_sign": {"agree": 2, "disagree": 0}, "on_each_pair's_order": {"agree": 0, "disagree": 0, "too_close_to_tell": 1}}, "HSE06 against r²SCAN": {"on_each_member's_sign": {"agree": 2, "disagree": 0}, "on_each_pair's_order": {"agree": 0, "disagree": 0, "too_close_to_tell": 1}, "mean_difference": -0.11, "mean_absolute_difference_as_percent_of_the_mean_size": 0.0, "mean_absolute_difference_in_changes_between_members_as_percent_of_their_mean_size": null}, "PBEsol against r²SCAN": {"on_each_member's_sign": {"agree": 2, "disagree": 0}, "on_each_pair's_order": {"agree": 0, "disagree": 0, "too_close_to_tell": 1}, "mean_difference": -0.1, "mean_absolute_difference_as_percent_of_the_mean_size": 0.0, "mean_absolute_difference_in_changes_between_members_as_percent_of_their_mean_size": null}}}, {"quantity": "shift from the substrate's own line, of a surface atom that the species has changed, in eV", "methods_and_checks": ["Plane-wave PAW DFT in VASP 6.6.1, as the difference of total energies with and without a core hole, corrected on a surface for the hole's periodic images. Each functional takes the same structure, which r²SCAN+rVV10 in our DFT code relaxed, mostly from a learned potential's proposal. Each element's binding energies are tied to one measured line, so the functionals' agreement on their size shows little, and it's their changes between members that test them. The runs have a frozen core, and on our test molecules r²SCAN's 2p shifts of Al, Si, P and S were on average 6 to 7% larger than all-electron PySCF's, by up to 0.6 eV, and some metals' were off by as large a share or more. A small shift whose initial- and final-state parts nearly cancel can be off by a larger one. A member with unlike atoms of an element gives the sort that its note names. Unless the quantity names an element, that atom can be of another element from one member to the next, as the one that binds comes first. Outside metals each face has its own zero, its vacuum level, so a change of binding energy between faces includes that of their potentials, and spectra wouldn't show it as it stands. Members can differ in their site and coverage, and their own records have the known errors."], "members": [{"member": "BF3", "note": "2p3/2 of surface Si bonded to 3 Si, and to F of the species; its sort is unchecked against measurements", "r²SCAN": 1.23, "HSE06": 1.23, "PBEsol": 1.09}, {"member": "ClF3", "note": "2p3/2 of surface Si bonded to 3 Si, and to F of the species", "r²SCAN": 1.2, "HSE06": 1.2, "PBEsol": 1.07}], "agreement": {"margin": 0.1, "all methods": {"on_each_member's_sign": {"agree": 2, "disagree": 0}, "on_each_pair's_order": {"agree": 0, "disagree": 0, "too_close_to_tell": 1}}, "HSE06 against r²SCAN": {"on_each_member's_sign": {"agree": 2, "disagree": 0}, "on_each_pair's_order": {"agree": 0, "disagree": 0, "too_close_to_tell": 1}, "mean_difference": 0.0, "mean_absolute_difference_as_percent_of_the_mean_size": 0.0, "mean_absolute_difference_in_changes_between_members_as_percent_of_their_mean_size": null}, "PBEsol against r²SCAN": {"on_each_member's_sign": {"agree": 2, "disagree": 0}, "on_each_pair's_order": {"agree": 0, "disagree": 0, "too_close_to_tell": 1}, "mean_difference": -0.135, "mean_absolute_difference_as_percent_of_the_mean_size": 11.1, "mean_absolute_difference_in_changes_between_members_as_percent_of_their_mean_size": null}}}]}